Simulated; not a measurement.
{"formula": "InHfTaO6", "space_group": "P-31c", "property": "band gap under pressure", "method": {"name": "r²SCAN, from cells of slightly less and more volume with the shape and atoms relaxed, at 0 K", "program": "dft", "known_error": "In our tests of r²SCAN on nine mostly stiff crystals without moments, the gap's dE/d ln V was on average 1.0 eV from the measured one and its dE/dP 7 meV per GPa, though a soft crystal's error per GPa can be many times that."}, "notes": ["The slopes leave out spin–orbit coupling, which can change them.", "The remaining notes are on the crystal's structure and ground state.", "In a wide-gap oxide of Ti, V, Nb, Ta, Mo or W, the gap in r²SCAN is typically 0 to 15% below the measured edge of absorption, by our tests."], "caution": "Some of these results are doubtful; see the notes after them.", "structure": {"cell": {"a": 5.307, "c": 9.105}, "sites": [["In", "2b", 0, 0, 0], ["Hf", "2c", "1/3", "2/3", 0.25], ["Ta", "2d", "2/3", "1/3", 0.25], ["O", "12i", 0.013, 0.3541, 0.6331]], "relaxed_in": "r²SCAN", "starting_structure": "a calculated one from the Alexandria database"}, "values": {"gap_slope_with_pressure_meV_per_GPa": null, "gap_slope_with_log_volume_eV": null, "least_direct_gap_slope_with_log_volume_eV": null, "hydrostatic_bulk_modulus_GPa": 169}, "ground_state": {"method": "r²SCAN", "program": "dft", "energy_above_hull_meV_per_atom": 98, "band_gap_eV": 3.6, "band_gap_with_spin_orbit_eV": 3.6, "magnetic_order": "none"}, "notes_on_the_results": {"notes": ["With 2% less and more volume (steps of 0.02 in ln V), and the shape and atoms relaxed, the pressure changes by +3.54 and −3.22 GPa, which is a bulk modulus of 169 GPa. Each 1% of volume changes a by 0.19% and c by 0.62%.", "The r²SCAN gap changes by +52 meV when squeezed and by −63 meV when stretched. Those make no single slope. The squeezed side alone gives a dE/d ln V of −2.60 eV and the stretched side −3.14, and neither counts as a result.", "The least direct gap changes by +70 meV when squeezed and by −78 meV when stretched. Those make no single slope. The squeezed side alone gives a dE/d ln V of −3.51 eV and the stretched side −3.92, and neither counts as a result."]}, "run_times": {"this_property": ["r²SCAN relaxation in a fixed cell, 5 runs (18 atoms, 196 k-points): from 9 s (2 steps) to 13 s (4 steps) on 16 vCPUs (AMD EPYC), summing to 53 s.", "r²SCAN single point with band energies, 3 runs (18 atoms, 48 k-points): from 11 s (bands at 22 k-points) to 12 s (bands at 27 k-points) on 4 vCPUs (AMD EPYC), summing to 35 s.", "Together these used 16 vCPU-minutes."]}}